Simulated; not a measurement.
{"formula": "Mn2RhO6", "space_group": "P-31m", "property": "band gap", "method": {"name": "HSE06, without phonons or spin–orbit coupling", "program": "dft", "known_error": "In our tests on 44 magnetic insulators of 3d metals, HSE06 missed the measured gap, mostly an edge of absorption, by 0.7 eV on average, and was usually too wide."}, "notes": ["The least direct gap is taken within one spin.", "HSE06's band edges were sought on its k-mesh, at points where the ground state's bands lie at or near their edges, and where its own levels pointed to a narrower gap. So a place that symmetry doesn't fix is usually taken from those bands, and is only rough.", "An atomic sphere holds only a third to three quarters of a 4d or 5d ion's spin.", "Coordinates of k are in the reciprocal axes of the conventional cell.", "The remaining notes are on the crystal's structure and ground state.", "r²SCAN+U+rVV10 can choose the wrong magnetic order, or give one to a crystal that really has none."], "caution": "Some of these results are doubtful; see the notes after them.", "values": {"band_gap_eV": 1.31, "gap_type": "indirect", "valence_top_at": "M", "conduction_bottom_at": "near k = (0.33, 0.33, 0.44)", "least_direct_gap_eV": 1.41, "least_direct_gap_at": "M", "sizes_of_the_largest_moments_within_atomic_spheres_μB": {"Mn": 2.71, "Rh": 0.58}}, "structure": {"cell": {"a": 5.052, "c": 4.369}, "sites": [["Mn", "2c", "1/3", "2/3", 0], ["Rh", "1a", 0, 0, 0], ["O", "6k", 0.3449, 0, 0.2191]], "relaxed_in": "r²SCAN+U+rVV10 (U = 1.7 eV on Mn)", "starting_structure": "a calculated one from the Alexandria database"}, "ground_state": {"method": "r²SCAN+U+rVV10", "program": "dft", "energy_above_hull_meV_per_atom": 161, "band_gap_eV": 0.09, "magnetic_order": "ferrimagnetic"}, "notes_on_the_results": {"notes": ["Both edges belong to the majority spin.", "HSE06 can hold up moments and open a false gap in a compound of a 4d or 5d metal that is really a metal, as many ruthenates and molybdates are.", "The remaining notes are on the crystal's structure and ground state.", "The ground state leaves out spin–orbit coupling, which is strong on Rh, and can change or remove the moments, and with them the order and any gap."]}, "run_times": {"this_property": ["HSE06 single point with band energies, 2 runs (9 atoms, 80 k-points, spin-polarised): 20 s (bands at 6 k-points) and 23 s (bands at 4 k-points) on 16 vCPUs (AMD EPYC)."]}}